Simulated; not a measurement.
{"formula": "Mg2InSb2", "space_group": "P-3m1", "property": "orbital make-up of the electronic states", "method": {"name": "r²SCAN+rVV10, with Löwdin's projections of the states", "program": "our DFT code", "known_error": "In our tests on 61 crystals, our DFT code and VASP agreed within 0.05 eV on a centre and 1 point on a share nine times in ten, but another choice of orbitals often changes a share by 10 to 60% of itself, and typically moves a centre by 0.1 eV, or by 0.3 for an early metal's d and 0.7 for a metal's p."}, "notes": ["Our DFT code projects the states on free atoms' orbitals, made orthogonal by Löwdin's method, and our own script averages over energy, so counts and shares are approximate.", "A shell's centre is the mean energy of the middle 80% of its filled states, over all its element's atoms, and its marks are the means around their 10% and 90% points. Its count includes its share of the bonds, so a formally empty shell has one too.", "Energies are from the Fermi level, and states are counted down to −17 eV. A shell may have gaps between its marks, so its centre is a mean and needn't be a level. Weight in a distant band can pull a mark far out, and the centre too.", "Densities of states are of both spins, and are converged to about 5%, except beside narrow peaks and in dips. Those at the Fermi level are averaged over about 0.1 eV, so beside a steep edge they take in its tail.", "The rest of the states lies in shells that aren't named, such as most elements' outer s, or in no orbital, as between the atoms. Most metals' empty p shells aren't projected on, so their neighbours' counts and shares take in part of that weight.", "These states are calculated without spin–orbit coupling, which would split In 5p and Sb 5p."], "values": {"filled_shells": {"In 5s": {"electrons_per_atom": 1.5, "centre_eV": -4.27, "lower_mark_eV": -7.9, "upper_mark_eV": -0.3}, "In 5p": {"electrons_per_atom": 1.6, "centre_eV": null, "lower_mark_eV": null, "upper_mark_eV": -1.4}, "Sb 5s": {"electrons_per_atom": 1.7, "centre_eV": -9.24, "lower_mark_eV": -10.1, "upper_mark_eV": -5.7}, "Sb 5p": {"electrons_per_atom": 4.3, "centre_eV": -2.36, "lower_mark_eV": -4.9, "upper_mark_eV": -0.8}}, "states_at_the_fermi_level_per_eV_per_atom": 0.32, "mean_states_per_eV_per_atom_in_ranges_from_the_fermi_level": {"−1.5 to 0 eV": 0.49, "−0.3 to 0 eV": 0.37, "0 to 0.3 eV": 0.28, "0 to 1.5 eV": 0.14}, "shares_at_the_fermi_level_percent": {"Sb 5p": 49, "In 5s": 30, "In 5p": 4, "Sb 5s": 2, "the rest": 15}, "states_at_the_fermi_level_per_eV_per_atom_of_its_element": {"In 5s": 0.49, "In 5p": 0.064, "Sb 5s": 0.015, "Sb 5p": 0.39}}, "structure": {"cell": {"a": 4.615, "c": 7.484}, "sites": [["Mg", "2d", "1/3", "2/3", 0.3716], ["In", "1a", 0, 0, 0], ["Sb", "2d", "1/3", "2/3", 0.7623]], "relaxed_in": "r²SCAN+rVV10", "starting_structure": "a calculated one from the Alexandria database"}, "ground_state": {"method": "r²SCAN+rVV10", "program": "our DFT code", "energy_above_hull_meV_per_atom": 94, "magnetic_order": "none"}, "notes_on_the_results": {"notes": ["Part of In 5p lies far down, among the s bands, which pull its lower mark down to −9.6 eV, and can pull its centre too, which comes out at −4.32 eV, so neither is given as a value.", "Within 1.5 eV of the Fermi level the density of states, per eV and atom and averaged over about 0.1 eV, is highest (0.78) at −1.20 eV. Within 1.5 eV of the Fermi level it is lowest (0.013) at +1.25 eV."]}, "run_times": {"this_property": ["Our DFT code, r²SCAN+rVV10 single point with density of states (5 atoms, 405 k-points, 2,601-point k-mesh for the density of states): 14 s on 16 vCPUs (Intel Xeon)."]}}